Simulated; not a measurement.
{"property": "core-level binding energies and their shifts (XPS)", "surface": "bare amorphous InGaZnO₄", "species": "Cl2 (chlorine), adsorbed whole. 1 of its Cl is bonded to 1 Zn of the surface; 1 of its Cl is bonded to 1 O of the surface.", "structure_from": "r²SCAN+rVV10 in our DFT code relaxed it, after a search with a learned potential. It's the lowest structure found in which the adsorbate stays whole, but the search also met a lower product of a reaction. In that functional it lies at -1.09 eV from the clean slab and the free adsorbate.", "series": ["Core levels after adsorption of chlorinating gases on bare amorphous InGaZnO₄, changing the gas"], "slab": "The slab was cut from a glass that the learned potential PET-MAD-S 1.6 quenched from the melt, and that r²SCAN+rVV10 relaxed to zero stress. Its lower part is held, and carries three split water molecules. That potential placed the water, and annealed the slab, and r²SCAN+rVV10 then chose among several forms. Here its cell has 51 O, 12 Zn, 12 In, 12 Ga, 6 H and 2 Cl in all, on 1.16 nm², which makes 0.86 of the added species per nm². This is one patch of 1.2 nm² of one glass, whose sites differ from each other and from other patches'.", "definition": "A binding energy is the energy that takes one electron out of that atom's core shell, with the other electrons relaxed and the nuclei held, as in the main line of an X-ray photoelectron spectrum (XPS). It counts from the clean face's vacuum level, with the substrate's own lines held where they are on the clean face, as spectra are aligned in practice. A measured spectrum counts from the sample's Fermi level, and so lies several eV lower, so it's the distances between the lines here, the substrate's included, that compare with one. A shift is this line less the other, so that a positive one is a higher binding energy. Its initial-state part is the change in the depth of the shell's Kohn–Sham level without a hole, and its final-state part is the rest, which is negative where the hole is better screened. Satellites, multiplets and vibrations are left out.", "method": "Plane-wave PAW DFT in VASP 6.6.1, in r²SCAN, HSE06 and PBEsol, all on that one structure, with a cutoff of 450 eV, real-space projectors, Gaussian smearing of 0.05 eV, the Γ point, and the Coulomb kernel cut off across the vacuum. The PAW files are O, Zn, In_d, Ga_d, H and Cl_GW. Each energy is the difference of two self-consistent total energies, with and without the hole (ΔSCF). The hole is spherical and has no spin, and the rest of the core is frozen. The runs have no spin. The electron leaves the slab. Our own classical correction turns the thin slab, with a hole in every cell, into a thick solid with one hole. It treats the hole as a charge in a layered dielectric (after Komsa and Pasquarello, Phys. Rev. Lett. 110, 095505, 2013), whose permittivity is the slab's own answer to a field in r²SCAN. With a hole the bands' fillings are held, with few or no empty bands, so VASP's warnings of too few bands and of their order are expected. The energy is minimised until a step gains under 3 meV, or for at most 16 steps (twice, if those still gain over 30), in PBEsol from the ground state's orbitals, and then in each other functional from the last one's. That aims at the state which grows out of the ground state, though where the hole pulls an empty level down, electrons can drift into it. Charges are Bader's, from critic2, and count the hole's own. They're only a rough guide to a shift, since a hole makes its atom's basin swell, and the border between two atoms of one element moves easily. So a species' gain of Bader electrons overstates what the hole draws from the slab, most of all where its atom is bonded to the surface. A bond here is a distance within about 0.4 Å of the sum of two covalent radii.", "scale": "The calculation gives only differences, so each functional is made to match one measured line of each element, which no shift depends on: Cl 2p3/2 at 207.39 eV in HCl gas (as given by Beach, 1985); Zn 2p3/2 at 1021.8 eV from the Fermi level in zinc (as given by the X-Ray Data Booklet), with HSE06 made to match r²SCAN on ZnMe2 gas instead; O 1s at 539.9 eV in H2O gas (as given by Ozaki et al., 2016); Ga 2p3/2 at 1116.4 eV from the Fermi level in gallium (as given by the X-Ray Data Booklet), with HSE06 made to match r²SCAN on GaMe3 gas instead; In 3d5/2 at 443.9 eV from the Fermi level in indium (as given by the X-Ray Data Booklet), with HSE06 made to match r²SCAN on InMe3 gas instead. ", "known_errors": "Our lab check was on OH, water and small molecules on oxides, half of them on TiO₂. r²SCAN missed 14 measured shifts between two lines of one element in one sample by 0.30 eV on average, or 11% of their mean size (HSE06 by 0.31 eV and PBEsol by 0.29 eV), and by 1.1 at most, and had the right sign in 14 of the 14 of 0.2 eV or more. It missed 4 distances between lines of unlike elements by 0.34 eV on average, or 0.16% (HSE06 by 0.26 eV and PBEsol by 0.53 eV), and by 0.5 at most. That met our own marks. It had no case like this one, with such a species on this sort of substrate, so these values' errors may be larger. The scale of Zn, Ga and In is set in a metallic crystal, and carries over to other materials less well. On such scales r²SCAN's binding energies of gases were off from measurements by -0.1 to +0.1 eV for Sn, -1.2 to -0.3 eV for Ti, -1.1 to -0.3 eV for Cr, +0.3 to +0.4 eV for Fe and +0.2 to +0.9 eV for Co (at most 0.3%), and no other element was tested. A distance between such a line and another element's has that error too, and shifts between like compounds should be surer. On the molecules by which we chose the PAW files, r²SCAN's shifts differed on average from those of all-electron PySCF, whose whole core relaxes, by 0.09 eV for Cl (3%; 7 molecules; 0.03 eV in the final-state part alone), 0.14 eV for Zn (6%; 3 molecules; 0.29 eV in the final-state part alone), 0.03 eV for O (2%; 8 molecules; 0.05 eV in the final-state part alone), 0.04 eV for Ga (2%; 4 molecules; 0.29 eV in the final-state part alone) and 0.04 eV for In (2%; 3 molecules; 0.08 eV in the final-state part alone). In tests on a few insulators and semiconductors, a line moved by 0.03 eV on average and 0.16 at most with the holes twice as far apart, at the same coverage (21 holes, in PBEsol); by 0.03 eV on average and 0.10 at most with a thicker slab (9 holes, in PBEsol); by 0.01 eV on average and 0.08 at most with a finer k-mesh (15 holes, in PBEsol); by 0.03 eV on average and 0.13 at most with a cutoff of 600 eV and exact projectors (9 holes, in r²SCAN). Between our thin slabs of one compound, the distance of the substrate's own lines from each other varies by up to about 0.4 eV (0.7 in SrTiO₃). No shift of a surface species from a free molecule was checked against measurements, and such a one also has the error of the face's vacuum level. The lines are for this coverage, and include the field of the species in the other cells. In three PBEsol tests outside metals, a quarter of the coverage moved a line by 0.14 to 0.37 eV, or 14 to 27% of the species' change to the vacuum level. A line also depends on its structure: bonds 0.02 Å shorter moved one molecule's Hf 4f by 0.22 eV.", "doubts_on_the_structure": ["It counts as whole, but has 1 Cl–Cl bond stretched by over 18%, and so has gone part of the way to a reaction."], "substrate": {"about": "Its own lines are of a hole on one atom near the clean slab's middle, which is only 5 Å under its outermost atoms, moved by their initial-state shifts to the mean of that element's atoms there.", "binding_energy_eV": {"In 3d5/2": {"r²SCAN": 450.38, "HSE06": 450.5, "PBEsol": 450.19}, "Ga 2p3/2": {"r²SCAN": 1123.01, "HSE06": 1123.15, "PBEsol": 1122.76}, "Zn 2p3/2": {"r²SCAN": 1027.16, "HSE06": 1027.3, "PBEsol": 1027.0}, "O 1s": {"r²SCAN": 536.04, "HSE06": 536.05, "PBEsol": 536.09}}, "standard_deviation_of_those_atoms'_levels_in_r²SCAN_eV": {"In": 0.25, "Ga": 0.2, "Zn": 0.23, "O": 0.27}, "electronic_permittivity_in_the_slab's_middle_in_r²SCAN": 4.2, "change_of_the_vacuum_level_from_the_clean_face's_in_r²SCAN_eV": -0.02}, "lines": [{"line": "Cl 2p3/2", "atom": "Cl1", "which_is": "Cl in Cl2, bonded to Cl, and to O of the surface", "atoms_like_it_with_itself": 1, "bond_lengths_ang": {"Cl": [2.37], "surface O": [1.96]}, "height_over_the_clean_face's_outermost_heavy_atom_ang": 0.4, "rerun": "So r²SCAN and HSE06 were run again from r²SCAN's own ground state, which stops sooner, with less of that transfer, and those are the values here. Where a transfer is real, the first value may be the better one. PBEsol's correction for the images takes the new dipole too. At first r²SCAN gave 205.96 eV.", "doubt": "Its energy was slow to settle, probably as electrons drifted into a level that the hole pulls down. So every functional's value may include some or all of that transfer, and a measured line may be split, or lie higher. ", "binding_energy_eV": {"r²SCAN": 206.26, "HSE06": 206.59, "PBEsol": 206.11}, "shifts": [{"from": "free Cl2's Cl bonded to Cl", "eV": {"r²SCAN": -1.66, "HSE06": -1.3, "PBEsol": -1.8}, "initial-state_part_in_r²SCAN_eV": 0.81, "final-state_part_in_r²SCAN_eV": -2.47}], "in_r²SCAN": {"bader_charge_without_and_with_the_hole_e": [0.03, 0.35], "species'_gain_of_bader_electrons_with_the_hole": 0.5, "correction_for_the_hole's_images_already_included_eV": 2.69}}, {"line": "Cl 2p3/2", "atom": "Cl2", "which_is": "Cl in Cl2, bonded to Cl, and to Zn of the surface", "atoms_like_it_with_itself": 1, "bond_lengths_ang": {"Cl": [2.37], "surface Zn": [2.4]}, "height_over_the_clean_face's_outermost_heavy_atom_ang": 0.6, "binding_energy_eV": {"r²SCAN": 204.59, "HSE06": 204.58, "PBEsol": 204.62}, "shifts": [{"from": "free Cl2's Cl bonded to Cl", "eV": {"r²SCAN": -3.33, "HSE06": -3.32, "PBEsol": -3.29}, "initial-state_part_in_r²SCAN_eV": -0.73, "final-state_part_in_r²SCAN_eV": -2.6}], "in_r²SCAN": {"bader_charge_without_and_with_the_hole_e": [-0.39, 0.12], "species'_gain_of_bader_electrons_with_the_hole": 0.41, "correction_for_the_hole's_images_already_included_eV": 2.79}}, {"line": "Zn 2p3/2", "atom": "Zn3", "which_is": "surface Zn bonded to 3 O, and to Cl of the species", "atoms_like_it_with_itself": 1, "bond_lengths_ang": {"O": [1.9, 2.0, 2.03], "species Cl": [2.4]}, "height_over_the_clean_face's_outermost_heavy_atom_ang": -1.5, "binding_energy_eV": {"r²SCAN": 1027.51, "HSE06": 1027.65, "PBEsol": 1027.34}, "shifts": [{"from": "the substrate's own line", "eV": {"r²SCAN": 0.36, "HSE06": 0.35, "PBEsol": 0.35}, "initial-state_part_in_r²SCAN_eV": 0.19, "final-state_part_in_r²SCAN_eV": 0.17}], "in_r²SCAN": {"bader_charge_without_and_with_the_hole_e": [1.3, 1.89], "correction_for_the_hole's_images_already_included_eV": 2.58}}, {"line": "O 1s", "atom": "O4", "which_is": "surface O bonded to 2 Ga, and to Cl of the species", "atoms_like_it_with_itself": 1, "bond_lengths_ang": {"Ga": [1.93, 1.95], "species Cl": [1.96]}, "height_over_the_clean_face's_outermost_heavy_atom_ang": -0.3, "binding_energy_eV": {"r²SCAN": 537.17, "HSE06": 537.2, "PBEsol": 537.23}, "shifts": [{"from": "the substrate's own line", "eV": {"r²SCAN": 1.13, "HSE06": 1.15, "PBEsol": 1.14}, "initial-state_part_in_r²SCAN_eV": 1.62, "final-state_part_in_r²SCAN_eV": -0.49}], "in_r²SCAN": {"bader_charge_without_and_with_the_hole_e": [-0.94, -0.66], "correction_for_the_hole's_images_already_included_eV": 2.71}}], "agreement_of_the_functionals": {"shifts_whose_sign_they_agree_on": 4, "shifts_whose_sign_they_disagree_on": 0, "their_mean_span": "0.14 eV, or 9% of the shifts' mean size"}, "clean_face's_top_atoms'_binding_energies_in_r²SCAN_eV": ["Zn bonded to 3 O, 3.0 Å deep: 1027.48", "Zn bonded to 3 O, 1.9 Å deep: 1028.13", "O bonded to Ga and In, 0.0 Å deep: 535.19", "O bonded to 2 Ga and Zn, 3.1 Å deep: 536.43", "O bonded to Zn and 2 Ga, 0.9 Å deep: 537.14", "O bonded to Ga, Zn and In, 2.0 Å deep: 536.06", "O bonded to Ga, Zn and In, 2.1 Å deep: 536.50", "O bonded to 3 Ga, 2.8 Å deep: 535.98", "O bonded to 3 Ga, 1.5 Å deep: 537.15", "O bonded to 2 Ga, 0.4 Å deep: 535.70"], "structure": {"about": "In Å, with z along the outward normal. The atoms with lines are numbered, and the rest of the species and the slab's nearest atoms follow.", "cell_ang": [[10.829, 0.0, 0.0], [0.318, 10.751, 0.0], [0.0, 0.0, 22.0]], "atoms": ["Cl1 0.00 0.00 0.00", "Cl2 1.77 1.56 0.23", "Zn3 0.70 1.80 -1.90", "O4 -1.37 -1.23 -0.68", "O 0.95 3.63 -2.36", "Ga -0.14 -2.35 -1.67", "Ga -1.72 -0.14 -2.26", "O -1.20 1.56 -2.50", "O 1.90 0.48 -2.86", "O -0.48 -1.30 -3.11", "O 1.67 -2.29 -1.25", "Ga 1.43 0.18 -4.63", "In 2.19 3.69 -4.08", "O -3.00 -0.71 -3.44", "Zn 3.91 1.30 -2.68", "O 1.51 1.96 -5.19", "Zn 2.84 -0.98 -1.80", "Ga -0.19 5.03 -2.69", "O 3.77 3.15 -2.73", "O 0.07 -4.18 -1.85"]}, "run_times": ["the ground state of a slab in VASP, in PBEsol and then r²SCAN and then HSE06, with its answer to a field (95 atoms): 1,275 s on 16 vCPUs (AMD EPYC).", "a core hole of a slab in VASP, in PBEsol and then r²SCAN and then HSE06, 4 runs (95 atoms): 656 to 1,366 s each on 16 vCPUs (AMD EPYC, Intel Xeon).", "a core hole of a slab in VASP, in r²SCAN and then HSE06 (95 atoms): 2,065 s on 16 vCPUs (AMD EPYC)."]}